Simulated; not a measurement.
{"formula": "Ba2NiIr3Sn4", "space_group": "P-4m2", "property": "plasma frequency and Fermi velocity", "method": {"name": "r²SCAN", "program": "The DFT code and BoltzTraP2 26.3.1", "known_error": "In our tests on 28 metals, its plasma frequencies missed the measured ones by 13% in the median and were mostly too high, most of all in the magnets Fe and FeSn, at 1.7 and 2.6 times the measured."}, "notes": ["BoltzTraP2 interpolated the bands from 228 irreducible k-points. The sums over the Fermi surface are at 300 K, without spin–orbit coupling. The plasma frequency is Drude's, unscreened. All electrons are taken to have one mean free path λ, which isn't calculated. Correlations that make electrons heavier are left out."], "values": {"plasma_frequency_eV": 3.41, "rms_fermi_velocity_1e5_m_per_s": 3.76, "resistivity_times_mean_free_path_1e-16_ohm_m2": 17.4, "lowest_plasma_frequency_eV": 1.63, "highest_plasma_frequency_eV": 4.02, "resistivity_times_mean_free_path_along_best_axis_1e-16_ohm_m2": 12.6, "resistivity_times_mean_free_path_along_worst_axis_1e-16_ohm_m2": 70.1}, "structure": {"cell": {"a": 4.664, "c": 10.668}, "sites": [["Ba", "2g", 0, 0.5, 0.2428], ["Ni", "1a", 0, 0, 0], ["Ir", "1b", 0.5, 0.5, 0], ["Ir", "2g", 0, 0.5, 0.6282], ["Sn", "1c", 0.5, 0.5, 0.5], ["Sn", "1d", 0, 0, 0.5], ["Sn", "2g", 0, 0.5, 0.8827]], "relaxed_in": "r²SCAN", "starting_structure": "a calculated one from the Alexandria database"}, "ground_state": {"method": "r²SCAN", "program": "dft", "energy_above_hull_meV_per_atom": 55, "magnetic_order": "none"}, "notes_on_the_results": {"notes": ["The plasma frequency is 4.02 eV in the ab plane and 1.63 along c, with a root mean square of 3.41. On their own k-mesh, these sums have 0.73 states per eV and atom at the Fermi level.", "The resistivity times λ is 12.6 × 10⁻¹⁶ Ω m² in the ab plane and 70.1 along c, with a harmonic mean of 17.4."]}, "run_times": {"this_property": ["r²SCAN single point with band energies (10 atoms, 196 k-points, bands at 40 k-points): 31 s on 4 vCPUs (AMD EPYC).", "r²SCAN single point with band energies, 4 runs (10 atoms, 196 k-points): from 19 s (bands at 98 k-points) to 47 s (bands at 320 k-points) on 16 vCPUs (AMD EPYC), summing to 2.0 min.", "BoltzTraP2, band interpolation and Boltzmann transport, 3 runs (10 atoms, 9 bands): from 4 s (40 irreducible k-points) to 5 s (228 irreducible k-points) on 4 vCPUs (AMD EPYC), summing to 14 s.", "Together these used 35 vCPU-minutes."]}}